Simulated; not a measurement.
{"formula": "Si3N4", "space_group": "Fd-3m", "property": "the gap in a hybrid made for molecules, with unscreened exchange at long range", "method": {"name": "a long-range corrected hybrid, starting from the crystal as relaxed in r²SCAN", "program": "dft", "settings": {"hybrid": "CAM-B3LYP"}, "run_in": "CAM-B3LYP", "as_run": ["The DFT code calculated the crystal as relaxed in r²SCAN, with no atom moved, in CAM-B3LYP, which has 19% exact exchange at short range and 65% at long range, with parameters fitted to molecules."], "in_general": "CAM-B3LYP (Yanai et al., 2004) and LC-ωPBE (Vydrov and Scuseria, 2006) lack a crystal's screening. Spin–orbit coupling and zero-point motion are left out. Allowing for those, in our tests CAM-B3LYP's gaps were 1 to 3 eV too wide in semiconductors and main-group oxides, and LC-ωPBE's 4 to 5, reaching 5 and 7 with partly filled d shells. CAM-B3LYP was within about 1 eV in alkali halides and alkaline-earth fluorides. The DFT code gives the levels and the moments. Our own scripts find the band edges, taking levels between the k-mesh's points from a like hybrid of shorter range."}, "notes": ["The DFT code calculated the crystal as relaxed in r²SCAN, with no atom moved, in CAM-B3LYP, which has 19% exact exchange at short range and 65% at long range, with parameters fitted to molecules."], "structure": {"origin_choice": 2, "cell": {"a": 7.73}, "sites": [["Si", "8a", 0.125, 0.125, 0.125], ["Si", "16d", 0.5, 0.5, 0.5], ["N", "32e", 0.2574, 0.2574, 0.2574]], "relaxed_in": "r²SCAN", "starting_structure": "a calculated one from the Open Quantum Materials Database"}, "values": {"band_gap_by_CAM-B3LYP_in_eV": 8.04}, "notes_on_the_results": {"notes": ["Band gap (CAM-B3LYP): 8.04 eV, indirect, from a point near k = (0.29, 0.29, 0) to Γ. The least direct gap is 8.08 eV, at Γ. r²SCAN's own gap is 4.03 eV, and its least direct gap is 4.05 eV. Here k is in the reciprocal axes of the conventional cell."]}, "run_times": {"this_calculation": ["CAM-B3LYP single point (14 atoms, 4×4×4 k-mesh): 11 s on 16 vCPUs (AMD EPYC).", "The DFT code, double-range-separated hybrid single point with band energies (14 atoms, 4×4×4 k-mesh, bands at 1 k-point): 25 s on 16 vCPUs (AMD EPYC).", "Together these used 9.6 vCPU-minutes."]}}